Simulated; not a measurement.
{"series": "One O atom in each repeat of the asymmetric 33.6° boundary (-2 -13 5)/(-3 -3 2) (Σ33) of Mo (bcc)", "what_changes": "its site, of which the three lowest are chosen and the rest sampled", "about": "These values are gathered from the members' own records, and the series may have further members that aren't given here. A pair of members is compared in the methods that have both. The methods disagree on it if two put it in opposite orders, each by more than any stated margin, and it's otherwise too close to tell if one is within that margin. Signs are counted likewise. A percentage is null where the mean size is within the margin. Agreement between methods doesn't show that they're right.", "quantities": [{"quantity": "the added specific resistance at 300 K, in fΩ m²", "methods_and_checks": ["Plane-wave DFT, of one flat boundary in a small repeat, which r²SCAN relaxed from learned potentials' proposals. Clean, it has about 0.84 fΩ m² in r²SCAN. A resistance is from the Landauer transmission, and leaves out the perfect crystals' ballistic one. We found no usable measurement of what a known amount of an impurity adds to a boundary's resistance. On elemental metals' clean boundaries this method missed its lab check, as in earlier studies, since real polycrystals resisted up to several times as much. These energies haven't been compared with measurements."], "members": [{"member": "number 1 of a learned potential's 90 sites", "r²SCAN": 0.037, "PBEsol": 0.037, "LAK": 0.037}, {"member": "number 2 of a learned potential's 90 sites", "r²SCAN": 0.05, "PBEsol": 0.043, "LAK": 0.056}, {"member": "number 3 of a learned potential's 90 sites", "r²SCAN": 0.053, "PBEsol": 0.047, "LAK": 0.056}, {"member": "number 8 of a learned potential's 90 sites", "r²SCAN": 0.049, "PBEsol": 0.046, "LAK": 0.049}, {"member": "number 18 of a learned potential's 90 sites", "r²SCAN": 0.051, "PBEsol": 0.047, "LAK": 0.052}, {"member": "number 28 of a learned potential's 90 sites", "r²SCAN": 0.036, "PBEsol": 0.031, "LAK": 0.038}, {"member": "number 37 of a learned potential's 90 sites", "r²SCAN": 0.099, "PBEsol": 0.085, "LAK": 0.113}, {"member": "number 47 of a learned potential's 90 sites", "r²SCAN": 0.049, "PBEsol": 0.043, "LAK": 0.05}, {"member": "number 57 of a learned potential's 90 sites", "r²SCAN": 0.068, "PBEsol": 0.058, "LAK": 0.073}, {"member": "number 66 of a learned potential's 90 sites", "r²SCAN": 0.075, "PBEsol": 0.068, "LAK": 0.079}, {"member": "number 76 of a learned potential's 90 sites", "r²SCAN": 0.088, "PBEsol": 0.077, "LAK": 0.098}, {"member": "number 86 of a learned potential's 90 sites", "r²SCAN": 0.115, "PBEsol": 0.098, "LAK": 0.13}], "agreement": {"margin": 0.01, "all methods": {"on_each_member's_sign": {"agree": 12, "disagree": 0}, "on_each_pair's_order": {"agree": 47, "disagree": 0, "too_close_to_tell": 19}}, "PBEsol against r²SCAN": {"on_each_member's_sign": {"agree": 12, "disagree": 0}, "on_each_pair's_order": {"agree": 47, "disagree": 0, "too_close_to_tell": 19}, "mean_difference": -0.0075, "mean_absolute_difference_as_percent_of_the_mean_size": 11.7, "mean_absolute_difference_in_changes_between_members_as_percent_of_their_mean_size": 19.3}, "LAK against r²SCAN": {"on_each_member's_sign": {"agree": 12, "disagree": 0}, "on_each_pair's_order": {"agree": 54, "disagree": 0, "too_close_to_tell": 12}, "mean_difference": 0.00508, "mean_absolute_difference_as_percent_of_the_mean_size": 7.9, "mean_absolute_difference_in_changes_between_members_as_percent_of_their_mean_size": 20.6}}}, {"quantity": "the segregation energy from the bulk, in eV for each guest, which favours the boundary if negative", "methods_and_checks": ["Plane-wave DFT, of one flat boundary in a small repeat, which r²SCAN relaxed from learned potentials' proposals. Clean, it has about 0.84 fΩ m² in r²SCAN. A resistance is from the Landauer transmission, and leaves out the perfect crystals' ballistic one. We found no usable measurement of what a known amount of an impurity adds to a boundary's resistance. On elemental metals' clean boundaries this method missed its lab check, as in earlier studies, since real polycrystals resisted up to several times as much. These energies haven't been compared with measurements."], "members": [{"member": "number 1 of a learned potential's 90 sites", "r²SCAN": -2.56, "PBEsol": -2.51, "RPBE": -2.38}, {"member": "number 2 of a learned potential's 90 sites", "r²SCAN": -2.58, "PBEsol": -2.56, "RPBE": -2.43}, {"member": "number 3 of a learned potential's 90 sites", "r²SCAN": -2.23, "PBEsol": -2.21, "RPBE": -2.1}, {"member": "number 8 of a learned potential's 90 sites", "r²SCAN": -1.96, "PBEsol": -1.85, "RPBE": -1.83}, {"member": "number 18 of a learned potential's 90 sites", "r²SCAN": -2.03, "PBEsol": -2.0, "RPBE": -1.85}, {"member": "number 28 of a learned potential's 90 sites", "r²SCAN": -2.07, "PBEsol": -2.08, "RPBE": -1.95}, {"member": "number 37 of a learned potential's 90 sites", "r²SCAN": -1.77, "PBEsol": -1.85, "RPBE": -1.73}, {"member": "number 47 of a learned potential's 90 sites", "r²SCAN": -1.07, "PBEsol": -0.96, "RPBE": -0.97}, {"member": "number 57 of a learned potential's 90 sites", "r²SCAN": -0.9, "PBEsol": -0.86, "RPBE": -0.84}, {"member": "number 66 of a learned potential's 90 sites", "r²SCAN": -0.58, "PBEsol": -0.57, "RPBE": -0.57}, {"member": "number 76 of a learned potential's 90 sites", "r²SCAN": -0.47, "PBEsol": -0.47, "RPBE": -0.51}, {"member": "number 86 of a learned potential's 90 sites", "r²SCAN": -0.54, "PBEsol": -0.54, "RPBE": -0.52}], "agreement": {"margin": 0.1, "all methods": {"on_each_member's_sign": {"agree": 12, "disagree": 0}, "on_each_pair's_order": {"agree": 58, "disagree": 0, "too_close_to_tell": 8}}, "PBEsol against r²SCAN": {"on_each_member's_sign": {"agree": 12, "disagree": 0}, "on_each_pair's_order": {"agree": 58, "disagree": 0, "too_close_to_tell": 8}, "mean_difference": 0.025, "mean_absolute_difference_as_percent_of_the_mean_size": 2.6, "mean_absolute_difference_in_changes_between_members_as_percent_of_their_mean_size": 6.1}, "RPBE against r²SCAN": {"on_each_member's_sign": {"agree": 12, "disagree": 0}, "on_each_pair's_order": {"agree": 59, "disagree": 0, "too_close_to_tell": 7}, "mean_difference": 0.09, "mean_absolute_difference_as_percent_of_the_mean_size": 6.2, "mean_absolute_difference_in_changes_between_members_as_percent_of_their_mean_size": 9.0}}}]}